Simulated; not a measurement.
{"material": "amorphous Ti₃₆Hf₃₂Nb₃₂ oxide", "family": "optical oxide films and glasses", "design": {"base": "Ti", "second": "Nb", "second_percent": 32, "third": "Hf", "third_percent": 32, "fourth": null, "fourth_percent": 0}, "nominal_atomic_percent": {"Hf": 10.13, "Nb": 10.13, "O": 68.35, "Ti": 11.39}, "method": "One cell of this glass, which learned potentials quenched from the melt and DFT then relaxed. One cell's values scatter about the glass's. Springs kept the hot anions from pairing. So fast a quench leaves more disorder than a real glass has, and the composition may really crystallise or unmix. VASP then calculated the cells in r²SCAN+rVV10 at one k-point, without spin. A cell counts as relaxed if no force is over 0.15 eV/Å. A learned potential proposes how the ions follow a strain or a field, and directions in which it slides are pinned. That can leave one cell's modulus a fifth too high. The moduli are Voigt's averages, an upper bound. Neighbours are counted within 1.32 times the cation's usual distance to its three nearest anions, and their means are over the cations. The mean bond length averages each kind of bond's median. The formation energy is from the elements' crystals and molecules, whose runs had their own cutoff and k-meshes, with no correction. The electrons' responses are plain r²SCAN's. The spectrum is of independent electrons on a finer mesh, with the empty bands raised by HSE06's shift. Tauc's line is fitted where α is 30,000 to 200,000 per cm, and no gap is given where it ends well below the cells' lowest transitions. The index is at 633 nm, from ε∞ in a finite field, with that spectrum's dispersion.", "check_against_measurements": {"summary": "Against measurements on dense films and bulk glasses of oxides and oxynitrides, this method's mean error, and its root-mean-square error in a change, were: density 1% low and 5% (45 cases); Young's modulus 18% low and 21% (29 cases); index 1% high and 3% (34 cases); dielectric constant κ 3% low and 37% (76 cases); Tauc gap 13% low and 23% (31 cases, and 1 with no value). Over amorphous materials of all sorts, they were 1% high and 2% for 50 bond lengths, and 1% high and 13% for 53 coordination numbers. No formation energy or thermal conductivity was compared.", "properties": {"density": {"bar": "met", "least_change_taken_as_resolved": "12%"}, "Young's modulus": {"bar": "missed, with an error in a change of 21% (23% among films), against a bar of 11% and 64% for predicting no change", "least_change_taken_as_resolved": "26%"}, "refractive index": {"bar": "missed, with an error in a change of 4.1% among films, against a bar of 3.5% and 19% for predicting no change", "least_change_taken_as_resolved": "7%"}, "dielectric constant κ": {"bar": "missed, with an error in a change of 37% (45% among films), against a bar of 15% and 90% for predicting no change", "least_change_taken_as_resolved": "57%"}, "Tauc gap": {"bar": "missed, with an error in a change of 23%, against a bar of 9% and 39% for predicting no change", "least_change_taken_as_resolved": "26%"}, "mean bond length": {"bar": "missed, with an error in a change of 2.7% among films, against a bar of 2% and 22% for predicting no change", "least_change_taken_as_resolved": "4%"}, "mean coordination number": {"bar": "missed, with an error in a change of 13% (15% among films), against a bar of 10% and 69% for predicting no change", "least_change_taken_as_resolved": "17%"}}}, "atoms_in_the_cell": {"Hf": 10, "Nb": 10, "O": 67, "Ti": 11}, "density_g_per_cm3": 5.914, "youngs_modulus_gpa": 116.051, "mean_coordination": 6.0, "mean_bond_length_angstrom": 2.009, "formation_energy_ev_per_atom": -3.286, "static_dielectric_constant": 23.302, "refractive_index": 2.261, "tauc_gap_ev": 4.221, "bulk_modulus_gpa": 95.104, "shear_modulus_gpa": 44.751, "electronic_dielectric_constant": 4.868, "hse06_gap_between_levels_at_gamma_ev": 4.198, "failures": [], "structure_from_the_learned_potential": {"cubic_cell_side_angstrom": 10.64, "positions_angstrom": {"Hf": [[2.0, 8.058, 3.928], [9.882, 9.418, 9.43], [7.231, 4.834, 8.566], [4.323, 8.862, 0.897], [6.201, 10.141, 9.128], [8.743, 1.71, 3.488], [10.256, 6.012, 0.454], [7.671, 7.691, 4.584], [7.142, 7.049, 0.591], [9.459, 9.034, 2.123]], "Nb": [[6.48, 1.957, 5.891], [10.214, 6.67, 6.997], [9.249, 3.617, 6.18], [1.308, 1.725, 4.306], [3.427, 3.211, 6.882], [4.546, 9.486, 6.023], [1.321, 0.25, 1.617], [0.849, 2.419, 9.276], [7.461, 3.418, 0.541], [4.949, 7.087, 8.228]], "O": [[2.004, 3.732, 8.133], [3.19, 4.874, 6.095], [8.826, 7.804, 6.162], [5.015, 4.89, 3.48], [5.099, 0.661, 5.922], [3.362, 9.967, 7.364], [2.769, 5.246, 1.422], [8.13, 10.511, 9.421], [5.177, 6.956, 1.266], [6.319, 8.929, 0.115], [1.067, 1.953, 0.633], [10.295, 2.864, 4.573], [10.211, 1.052, 9.284], [3.267, 9.37, 4.738], [10.571, 1.065, 2.886], [10.18, 2.71, 7.546], [1.311, 6.244, 7.547], [6.177, 2.118, 0.77], [3.351, 3.006, 0.373], [9.042, 9.371, 4.217], [5.158, 3.306, 5.691], [3.674, 5.999, 9.102], [1.97, 3.218, 3.146], [3.03, 7.866, 2.121], [1.331, 6.171, 3.899], [4.054, 8.6, 9.495], [10.143, 7.007, 2.243], [5.107, 10.135, 2.228], [0.076, 4.589, 1.912], [2.218, 1.303, 8.888], [0.569, 0.24, 5.296], [6.817, 1.069, 4.103], [9.096, 5.193, 7.616], [2.462, 2.021, 5.812], [0.742, 4.287, 10.161], [8.155, 0.078, 2.21], [0.654, 8.104, 5.678], [8.5, 5.975, 3.734], [7.468, 8.203, 2.525], [8.992, 8.017, 0.288], [3.745, 6.807, 4.185], [6.862, 1.058, 7.694], [9.506, 10.164, 7.377], [4.301, 7.409, 6.455], [6.473, 6.138, 5.012], [0.798, 9.245, 2.81], [10.446, 10.059, 0.669], [8.566, 1.586, 5.923], [4.576, 2.757, 8.261], [1.151, 6.793, 10.195], [6.174, 9.064, 4.703], [6.605, 6.78, 9.253], [8.593, 2.882, 1.941], [7.024, 5.101, 1.745], [2.659, 10.116, 0.527], [8.419, 5.448, 10.39], [5.668, 5.515, 7.354], [7.454, 3.503, 6.975], [9.808, 7.599, 8.517], [8.221, 3.011, 9.515], [2.416, 0.723, 3.091], [4.689, 0.59, 9.797], [7.705, 3.436, 4.456], [5.934, 4.161, 9.994], [1.193, 9.428, 8.936], [10.147, 5.195, 5.452], [5.891, 8.887, 7.61]], "Ti": [[6.61, 10.089, 3.093], [2.784, 10.105, 9.088], [8.751, 1.163, 7.967], [3.958, 6.142, 2.396], [4.637, 5.692, 5.332], [6.952, 4.89, 3.591], [10.119, 9.513, 5.727], [1.921, 5.559, 9.101], [1.843, 3.681, 1.446], [10.414, 5.534, 3.479], [4.774, 2.507, 10.139]]}}, "structure_relaxed_by_dft": {"cubic_cell_side_angstrom": 10.659, "positions_angstrom": {"Hf": [[1.993, 8.085, 3.938], [9.9, 9.422, 9.443], [7.257, 4.85, 8.584], [4.328, 8.889, 0.901], [6.218, 10.162, 9.149], [8.768, 1.718, 3.526], [10.265, 6.031, 0.44], [7.69, 7.71, 4.58], [7.148, 7.076, 0.611], [9.473, 9.05, 2.118]], "Nb": [[6.489, 1.965, 5.916], [10.229, 6.689, 6.996], [9.264, 3.63, 6.199], [1.323, 1.721, 4.295], [3.426, 3.215, 6.91], [4.579, 9.488, 6.028], [1.31, 0.248, 1.605], [0.844, 2.425, 9.277], [7.495, 3.418, 0.538], [4.976, 7.104, 8.25]], "O": [[2.016, 3.745, 8.157], [3.216, 4.892, 6.139], [8.828, 7.794, 6.176], [5.021, 4.913, 3.489], [5.128, 0.647, 5.954], [3.393, 9.974, 7.38], [2.774, 5.259, 1.432], [8.155, 10.514, 9.443], [5.184, 6.982, 1.281], [6.329, 8.945, 0.121], [1.077, 1.956, 0.619], [10.317, 2.857, 4.602], [10.238, 1.038, 9.29], [3.284, 9.37, 4.752], [10.588, 1.079, 2.874], [10.218, 2.723, 7.557], [1.309, 6.254, 7.561], [6.202, 2.116, 0.766], [3.357, 3.023, 0.345], [9.076, 9.353, 4.22], [5.176, 3.301, 5.704], [3.684, 6.021, 9.112], [1.951, 3.202, 3.118], [3.037, 7.894, 2.135], [1.301, 6.198, 3.887], [4.08, 8.623, 9.514], [10.128, 7.014, 2.233], [5.109, 10.163, 2.234], [0.076, 4.607, 1.902], [2.215, 1.306, 8.887], [0.559, 0.233, 5.289], [6.839, 1.079, 4.126], [9.121, 5.188, 7.635], [2.462, 2.049, 5.801], [0.738, 4.303, 10.178], [8.181, 0.08, 2.242], [0.652, 8.121, 5.697], [8.5, 5.988, 3.738], [7.476, 8.23, 2.529], [9.008, 8.025, 0.282], [3.709, 6.805, 4.197], [6.875, 1.065, 7.731], [9.513, 10.18, 7.392], [4.333, 7.422, 6.46], [6.473, 6.161, 4.999], [0.794, 9.252, 2.791], [10.455, 10.082, 0.661], [8.581, 1.585, 5.948], [4.592, 2.757, 8.273], [1.158, 6.811, 10.21], [6.193, 9.095, 4.709], [6.612, 6.787, 9.29], [8.577, 2.908, 1.989], [7.02, 5.113, 1.747], [2.66, 10.137, 0.517], [8.426, 5.439, 10.42], [5.7, 5.536, 7.369], [7.468, 3.496, 7.018], [9.819, 7.593, 8.537], [8.272, 2.996, 9.537], [2.413, 0.687, 3.099], [4.702, 0.589, 9.819], [7.732, 3.453, 4.5], [5.97, 4.153, 10.005], [1.196, 9.452, 8.948], [10.138, 5.209, 5.458], [5.913, 8.9, 7.63]], "Ti": [[6.617, 10.13, 3.095], [2.795, 10.123, 9.091], [8.765, 1.171, 7.997], [3.957, 6.168, 2.404], [4.639, 5.715, 5.342], [6.962, 4.895, 3.591], [10.137, 9.539, 5.746], [1.928, 5.578, 9.112], [1.837, 3.694, 1.421], [10.413, 5.542, 3.469], [4.793, 2.51, 10.153]]}}, "run_times": ["melt and quench on the learned potential PET-MAD-S 1.6 (with VASP's single points, to correct its pressure), 6 runs (98 to 101 atoms): 7,208 to 10,035 s each on 4 vCPUs (AMD EPYC).", "r²SCAN+rVV10 relaxation in VASP, 6 runs (98 to 101 atoms): 419 to 1,645 s each on 16 vCPUs (AMD EPYC, Intel Xeon).", "r²SCAN response to a field in VASP, 4 runs (98 to 101 atoms): 1,884 to 4,020 s each on 16 vCPUs (AMD EPYC).", "r²SCAN+rVV10 force constants in VASP, 4 runs (98 to 101 atoms): 965 to 1,736 s each on 16 vCPUs (AMD EPYC).", "r²SCAN+rVV10 elastic constants in VASP, 5 runs (98 to 101 atoms): 1,101 to 1,565 s each on 16 vCPUs (AMD EPYC).", "HSE06 levels in VASP, 4 runs (98 to 101 atoms): 274 to 378 s each on 16 vCPUs (AMD EPYC).", "r²SCAN optical spectrum in VASP, 4 runs (98 to 101 atoms): 695 to 952 s each on 16 vCPUs (AMD EPYC, Intel Xeon).", "r²SCAN+rVV10 elastic constants in VASP, with no result: 2,477 s on 16 vCPUs (AMD EPYC)."]}